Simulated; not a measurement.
{"formula": "FeCo7", "space_group": "Immm", "property": "orbital make-up of the electronic states", "method": {"name": "r²SCAN, with Löwdin's projections of the states", "program": "our DFT code", "known_error": "In our tests on 61 crystals, our DFT code and VASP agreed within 0.05 eV on a centre and 1 point on a share nine times in ten, but another choice of orbitals often changes a share by 10 to 60% of itself, and typically moves a centre by 0.1 eV, or by 0.3 for an early metal's d and 0.7 for a metal's p."}, "notes": ["Our DFT code projects the states on free atoms' orbitals, made orthogonal by Löwdin's method, and our own script averages over energy, so counts and shares are approximate.", "A shell's centre is the mean energy of the middle 80% of its filled states, over all its element's atoms, and its marks are the means around their 10% and 90% points. Its count includes its share of the bonds, so a formally empty shell has one too.", "Energies are from the Fermi level, and states are counted down to −12 eV. A shell may have gaps between its marks, so its centre is a mean and needn't be a level. Weight in a distant band can pull a mark far out, and the centre too.", "Densities of states are of both spins, and are converged to about 5%, except beside narrow peaks and in dips. Those at the Fermi level are averaged over about 0.1 eV, so beside a steep edge they take in its tail.", "The rest of the states lies in shells that aren't named, such as most elements' outer s, or in no orbital, as between the atoms. Most metals' empty p shells aren't projected on, so their neighbours' counts and shares take in part of that weight.", "The remaining notes are on the crystal's structure and ground state.", "r²SCAN puts the magnetic metals Cr, Fe and Co too low in energy beside many of their compounds, so one that has been made can seem unstable, most of all where that element is among its competing phases.", "r²SCAN can give a metal moments that are too large, or that the real one lacks, and can choose the wrong order."], "structure": {"cell": {"a": 2.806, "b": 3.971, "c": 15.891}, "sites": [["Fe", "2a", 0, 0, 0], ["Co", "2c", 0.5, 0.5, 0], ["Co", "4i", 0, 0, 0.2506], ["Co", "4j", 0.5, 0, 0.1245], ["Co", "4j", 0.5, 0, 0.3739]], "relaxed_in": "r²SCAN", "starting_structure": "a calculated one from the Alexandria database"}, "values": {"filled_shells": {"Fe 3d": {"electrons_per_atom": 6.7, "centre_eV": -3.4, "lower_mark_eV": -5.5, "upper_mark_eV": -1.6}, "Co 3d": {"electrons_per_atom": 7.7, "centre_eV": -3.25, "lower_mark_eV": -5.3, "upper_mark_eV": -1.4}}, "states_at_the_fermi_level_per_eV_per_atom": 0.83, "mean_states_per_eV_per_atom_in_ranges_from_the_fermi_level": {"−1.5 to 0 eV": 0.51, "−0.3 to 0 eV": 0.76, "0 to 0.3 eV": 0.92, "0 to 1.5 eV": 1.27}, "shares_at_the_fermi_level_percent": {"Co 3d": 82, "Fe 3d": 6, "the rest": 12}, "states_at_the_fermi_level_per_eV_per_atom_of_its_element": {"Fe 3d": 0.38, "Co 3d": 0.77}}, "ground_state": {"method": "r²SCAN", "program": "our DFT code", "energy_above_hull_meV_per_atom": 1, "magnetic_order": "ferromagnetic"}, "notes_on_the_results": {"notes": ["Within 1.5 eV of the Fermi level the density of states, per eV and atom and averaged over about 0.1 eV, is highest (1.61) at +0.65 eV. Within 1.5 eV of the Fermi level it is lowest (0.35) at −0.90 eV."]}, "run_times": {"this_property": ["Our DFT code, r²SCAN single point with density of states (8 atoms, 13×13×13 k-mesh, 24×24×24 k-mesh for the density of states, spin-polarised): 5.3 min on 16 vCPUs (Intel Xeon)."]}}